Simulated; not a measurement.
{"formula": "Eu6IO12", "space_group": "R-3", "property": "Mössbauer parameters", "of": {"nucleus": "151Eu"}, "method": {"name": "r²SCAN", "program": "dft", "known_error": "In our tests its isomer shifts missed 26 measured ones by 1.3 mm/s on average, of a range of 14."}, "notes": ["The parameters are for atoms at rest. Velocities are for the γ ray of 21.54 keV. The coupling is eQVzz, for the ground level's tabulated quadrupole moment Q of +903 mb (Stone, IAEA, INDC(NDS)-0833, 2021).", "The isomer shift is against EuF₃, from the density at the nucleus by a straight line that is fitted to the measured shifts of 26 sites. It spreads the shifts of Eu(II) about half as widely again as they are measured. For Eu(III) it has held only in oxides and a fluoride. Beside Cl and Br, r²SCAN left that ion partly divalent, and its shift 4 mm/s too low. We haven't compared this nucleus's calculated couplings with measured ones.", "Spin–orbit coupling is left out, which can move the gradients at and beside Eu and I. In our tests it moved some heavy elements' by next to nothing, and Bi's in Bi₂Se₃ by over half.", "The gradients are those of the magnetic state, whose order, uneven filling of the orbitals or slight distortion can give a site a gradient or an asymmetry that the structure's symmetry forbids.", "In a metal, Eu that is really trivalent or of intermediate valence can come out too nearly divalent, with a shift that is several mm/s too low.", "The remaining notes are on the crystal's structure and ground state.", "r²SCAN can make the volume of a compound of divalent Eu 5% too small. It also binds trivalent Eu too weakly, by about 0.6 eV for each Eu atom beyond its usual error, in our test against measurement.", "r²SCAN can choose the wrong magnetic order in a metal."], "caution": "The crystal's structure or ground state is in some doubt; see the notes after the results.", "structure": {"cell": {"a": 10.005, "c": 9.668}, "sites": [["Eu", "18f", 0.0423, 0.2517, 0.6455], ["I", "3a", 0, 0, 0], ["O", "18f", 0.0322, 0.227, 0.4029], ["O", "18f", 0.0435, 0.1765, 0.8921]], "relaxed_in": "r²SCAN", "starting_structure": "a guess, made by putting other elements into another crystal's structure, and relaxing or resizing it with learned potentials"}, "values": {"sites": {"Eu": {"isomer_shift_mm_per_s": -1.0, "quadrupole_coupling_mm_per_s": null}}}, "ground_state": {"method": "r²SCAN", "program": "dft", "energy_above_hull_meV_per_atom": 0, "magnetic_order": "ferromagnetic"}, "notes_on_the_results": {"notes": ["At Eu the calculation gives a quadrupole coupling eQVzz of −20.25 mm/s, from Vzz = −16.1 at 24° to its shortest bond (to O) and η = 0.51, with Vzz in 10²¹ V/m².", "No quadrupole coupling is given as a value, since the f shell isn't half full, and this calculation can't be relied on for which of its orbitals are filled.", "No hyperfine field is given, since in our tests at Eu and Gd its contact part was 3 to 8 times the whole measured field.", "The remaining notes are on the crystal's structure and ground state.", "Its Eu has a moment of about 6 μB, which marks it as trivalent, or nearly so. The real trivalent ion has no moment in its ground state, since its orbital moment, which is left out here, cancels its spin. r²SCAN also puts its one empty majority-spin 4f level at or just above the Fermi level, which closes any real gap or makes it far too narrow.", "r²SCAN puts europium's filled 4f states too high, which often closes a gap, and then makes its magnetic order unreliable. In that functional the crystal's electrons nearly fill whole bands, so the real one may well be a semiconductor."]}, "run_times": {"this_property": ["r²SCAN single point with electric field gradients, 2 runs (19 atoms, spin-polarised): 40 s (320 k-points) and 4.0 min (800 k-points) on 16 vCPUs."]}}